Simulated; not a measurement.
{"formula": "Be2SnSiP4", "space_group": "I-4", "property": "surface energy and band edges", "of": {"face": "(1 1 0)", "terminations": ["BeSnP2, with P at 1.66 Å beneath it as cut", "P, with BeSi at 0.20 Å beneath it as cut"]}, "method": {"name": "r²SCAN on a slab, with HSE06 for the band edges that are marked so", "program": "dft", "known_error": "In our tests on ten faces, ionisation energies were on average 0.4 eV off in HSE06 and 0.8 in r²SCAN, and up to 1.1 and 1.7 too low (MgO), and seven faces' affinities 0.3 and 0.4 eV off on average, and up to 0.9 and 1.2; the surface energy is untested."}, "notes": ["The band edges are the crystal's own, and leave out the face's states in the gap, which either side may hold.", "The cut breaks 5.1 Be–P (2.17 to 2.21 Å), 2.6 Si–P (2.27 Å) and 2.6 Sn–P (2.49 Å) bonds per nm², for the two new faces together.", "The slab's two sides differ, so its energy and stress are their means, and any pair of numbers is in the order of the terminations.", "The slab is bare and stoichiometric. A learned potential (PET-OMat) chose its cut and starting positions, from which r²SCAN relaxed it, with its middle held. A reconstruction may have been missed.", "The values leave out spin–orbit coupling.", "The remaining notes are on the crystal's structure and ground state.", "The gap in r²SCAN is typically 20 to 30% too narrow, by our tests."], "structure": {"cell": {"a": 5.262, "c": 10.539}, "sites": [["Be", "2a", 0, 0, 0], ["Be", "2c", 0, 0.5, 0.25], ["Sn", "2b", 0, 0, 0.5], ["Si", "2d", 0, 0.5, 0.75], ["P", "8g", 0.2187, 0.2283, 0.1327]], "relaxed_in": "r²SCAN", "starting_structure": "a calculated one from the Open Quantum Materials Database", "slab": {"atoms": 40, "thickness_A": 18.6, "surface_cell": {"a": 6.45, "b": 6.45, "gamma": 109.5}}}, "values": {"mean_surface_energy_J_per_m2": 1.08, "ionisation_energy_eV": [5.39, 5.68], "electron_affinity_eV": [4.22, 4.51], "ionisation_energy_hse06_eV": [5.62, 5.93], "electron_affinity_hse06_eV": [3.99, 4.3], "empty_surface_states_below_conduction_bottom_eV": 0.51, "mean_tensile_surface_stress_averaged_over_directions_N_per_m": 0.5, "outer_atoms_move_out_from_slab_middle_A": [{"P": {"least": 0.02, "greatest": 0.2}, "Be": -0.42, "Sn": -0.35}, {"P": 0.1}]}, "ground_state": {"method": "r²SCAN", "program": "dft", "energy_above_hull_meV_per_atom": 18, "magnetic_order": "none"}, "run_times": {"this_property": ["The learned potential PET-OMat, first guess at the structure, which DFT may not use (8 atoms): 8 s on 4 vCPUs (Intel Xeon).", "The learned potential PET-OMat, screening and relaxations of candidate slabs, 3 runs (at most 128 atoms): from 71 s (1 face) to 7.4 min (14 faces) on 16 vCPUs, summing to 9.9 min.", "r²SCAN single point, 26 runs: from 10 s (24 atoms, 16 k-points, cell with vacuum) to 4.4 min (80 atoms, 54 k-points, cell with vacuum) on 16 vCPUs (AMD EPYC), summing to 26 min.", "r²SCAN single point, 6 runs: from 9 s (8 atoms, 80 k-points) to 26 s (24 atoms, 9 k-points, cell with vacuum) on 4 vCPUs (AMD EPYC), summing to 89 s.", "r²SCAN relaxation in a fixed cell, 10 runs (cell with vacuum): from 14 s (24 atoms, 9 k-points, 5 steps) to 2.8 min (80 atoms, 24 k-points, 7 steps) on 16 vCPUs (AMD EPYC), summing to 10 min.", "r²SCAN single point with band energies, 2 runs (cell with vacuum): 53 s (40 atoms, 25 k-points, bands at 20 k-points) and 1.9 min (64 atoms, 18 k-points, bands at 22 k-points) on 16 vCPUs (AMD EPYC).", "r²SCAN single point with band energies, 2 runs (8 atoms, bands at 1 k-point): 6 s (4×4×4 k-mesh) and 8 s (5×5×5 k-mesh) on 4 vCPUs (AMD EPYC).", "HSE06 single point with band energies (8 atoms, 5×5×5 k-mesh, bands at 2 k-points): 9 s on 16 vCPUs (AMD EPYC).", "HSE06 single point, 4 runs (cell with vacuum): from 1.8 min (24 atoms, 9 k-points) to 47 min (48 atoms, 12 k-points) on 16 vCPUs (AMD EPYC), summing to 74 min.", "Together these used 33 vCPU-hours.", "These runs were for 5 cuts of its faces together."]}}